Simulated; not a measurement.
{"formula": "Rb2MnV2O7", "space_group": "P4_2/mnm", "property": "orbital make-up of the electronic states", "method": {"name": "r²SCAN+U (U = 1.7 eV on Mn and 1 eV on V), with Löwdin's projections of the states", "program": "our DFT code", "known_error": "In our tests on eleven compounds of Cr to Ni, VASP's U, which acts on other orbitals than our DFT code's, gave the d states 1 to 9 points more of the valence edge, in one made the lowest empty state another band's, and moved the d states' centre up by up to 0.4 eV and the anion's p down by up to 0.6 in the five where those were compared, while another choice of orbitals often changes a share by 10 to 60% of itself."}, "notes": ["Our DFT code projects the states on free atoms' orbitals, made orthogonal by Löwdin's method, and our own script averages over energy, so counts and shares are approximate.", "A shell's centre is the mean energy of the middle 80% of its filled states, over all its element's atoms, and its marks are the means around their 10% and 90% points. Its count includes its share of the bonds, so a formally empty shell has one too.", "What a shell has below the lowest energy that is counted, as in the 2s bands of N, O and F, is left out, so its count can be short.", "Energies are from the valence-band top, and states are counted down to −12 eV, or −17 for Rb 4p. A shell may have gaps between its marks, so its centre is a mean and needn't be a level. Weight in a distant band can pull a mark far out, and the centre too.", "The U lowers the filled states of the shell that it acts on and raises the empty ones, so these figures depend on its size.", "The shares of the highest filled and the lowest empty state are means over any states that are degenerate with them. Those within 0.3 eV can differ, since a flatter band nearby can outweigh that state.", "The rest of the states lies in shells that aren't named, such as most elements' outer s, or in no orbital, as between the atoms. Most metals' empty p shells aren't projected on, so their neighbours' counts and shares take in part of that weight.", "These states are calculated without spin–orbit coupling, which would split Rb 4p.", "The remaining notes are on the crystal's structure and ground state.", "In our tests on oxides of divalent Mn or Ni, the gap in r²SCAN with a U was mostly too narrow, by up to 1.8 eV.", "r²SCAN+U can choose the wrong magnetic order, or give one to a crystal that really has none."], "structure": {"cell": {"a": 8.587, "c": 11.852}, "sites": [["Rb", "4f", 0.1488, 0.1488, 0], ["Rb", "4g", 0.3204, 0.6796, 0], ["Mn", "4d", 0, 0.5, 0.25], ["V", "8j", 0.3606, 0.3606, 0.2149], ["O", "4e", 0, 0, 0.3375], ["O", "8j", 0.36, 0.36, 0.3539], ["O", "16k", 0.0869, 0.6833, 0.3386]], "relaxed_in": "r²SCAN+U (U = 1.7 eV on Mn and 1 eV on V)", "starting_structure": "a calculated one from the Materials Project"}, "values": {"filled_shells": {"Rb 4p": {"electrons_per_atom": 6.0, "centre_eV": -9.41, "lower_mark_eV": -9.6, "upper_mark_eV": -9.2}, "Mn 3d": {"electrons_per_atom": 5.1, "centre_eV": -2.04, "lower_mark_eV": -4.4, "upper_mark_eV": -0.3}, "V 3d": {"electrons_per_atom": 2.9, "centre_eV": -3.92, "lower_mark_eV": -4.9, "upper_mark_eV": -2.4}, "O 2p": {"electrons_per_atom": 4.9, "centre_eV": -2.98, "lower_mark_eV": -4.6, "upper_mark_eV": -1.5}}, "shares_within_0.3_eV_of_the_valence_band_top_percent": {"Mn 3d": 48, "O 2p": 45, "V 3d": 4, "the rest": 3}, "shares_within_0.3_eV_of_the_conduction_band_bottom_percent": {"V 3d": 70, "O 2p": 25, "Mn 3d": 2, "the rest": 4}, "shares_of_the_highest_filled_state_percent": {"Mn 3d": 48, "O 2p": 45, "V 3d": 4, "the rest": 3}, "shares_of_the_lowest_empty_state_percent": {"V 3d": 70, "O 2p": 23, "Mn 3d": 3, "the rest": 4}}, "ground_state": {"method": "r²SCAN+U", "program": "our DFT code", "energy_above_hull_meV_per_atom": 0, "magnetic_order": "antiferromagnetic"}, "notes_on_the_results": {"notes": ["The highest energy at which Rb 4p holds most of the states is −9.10 eV, and the next band begins 4.00 eV above that."]}, "run_times": {"this_property": ["Our DFT code, r²SCAN+U single point with density of states (48 atoms, 3×3×3 k-mesh, 245-point k-mesh for the density of states, spin-polarised): 7.7 min on 16 vCPUs (AMD EPYC)."]}}